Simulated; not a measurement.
{"formula": "Nb4NiGa", "space_group": "P4/mcc", "property": "Bader charges", "method": {"name": "r²SCAN, with Bader's analysis of the density", "program": "our DFT code", "known_error": "In our tests on over 100 crystals, our DFT code's and VASP's mean charges of an element differed by 0.01 e in the median, and by about 0.3 e at most, in perchlorates, where our DFT code's match a calculation with all the electrons."}, "notes": ["A Bader charge is not an oxidation state: in a salt it's usually smaller, and in an alloy it also counts how the atoms share the space.", "Our own script averages the atoms' charges, and gives any maximum of the density on a bond between two like atoms of a non-metal or metalloid to those atoms.", "Electrons between the atoms, as in an electride, count as an atom's unless the density has a maximum there."], "values": {"mean_charges_e": {"Nb": 0.58, "Ni": -1.28, "Ga": -1.03}, "mean_basin_volumes_Å3": {"Nb": 16.7, "Ni": 14.6, "Ga": 16.9}}, "structure": {"cell": {"a": 6.268, "c": 4.995}, "sites": [["Nb", "8m", 0.1454, 0.3349, 0], ["Ni", "2a", 0, 0, 0.25], ["Ga", "2c", 0.5, 0.5, 0.25]], "relaxed_in": "r²SCAN", "starting_structure": "a calculated one from the Alexandria database"}, "ground_state": {"method": "r²SCAN", "program": "our DFT code", "energy_above_hull_meV_per_atom": 28, "magnetic_order": "none"}, "run_times": {"this_property": ["Our DFT code, r²SCAN single point with Bader charges (12 atoms, 432 k-points): 57 s on 4 vCPUs (AMD EPYC)."]}}